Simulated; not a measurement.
{"formula": "CsAgNiF5", "space_group": "Imma", "property": "effective masses", "method": {"name": "r²SCAN+U without spin–orbit coupling or phonons, as the bare bands' conductivity masses, averaged over each edge's carriers at 300 K", "program": "The DFT code and BoltzTraP2 26.3.1"}, "notes": ["A carrier's mass is the harmonic mean over directions.", "The distance to the next band is the least at one k-point, among the states within 0.1 eV of the edge.", "A density-of-states mass is that of one band with both spins which would hold as many carriers.", "The moments are held in their order, which a real crystal may have lost at 300 K. Another order, even of nearly the same energy, can halve or double a heavy mass.", "Values are capped at 50 mₑ. A heavier mass is only rough, and the interpolation's noise can make it far too light.", "These masses can depend strongly on the U, and with the same U two codes differed by a quarter in one of our tests. Real carriers in such a crystal may hop as small polarons, which are left out.", "Coordinates of k are in the reciprocal axes of the conventional cell.", "The remaining notes are on the crystal's structure and ground state.", "r²SCAN+U can choose the wrong magnetic order, or give one to a crystal that really has none."], "caution": "Some of these results are doubtful; see the notes after them.", "structure": {"cell": {"a": 6.364, "b": 7.657, "c": 10.99}, "sites": [["Cs", "4e", 0, 0.25, 0.6133], ["Ag", "4c", 0.25, 0.25, 0.25], ["Ni", "4a", 0, 0, 0], ["F", "4e", 0, 0.25, 0.9389], ["F", "16j", 0.2261, 0.0597, 0.1177]], "relaxed_in": "r²SCAN+U (U = 2.4 eV on Ni)", "starting_structure": "a calculated one from the Open Quantum Materials Database"}, "values": {"electron_mass_mₑ": 1.1, "electron_masses_by_direction_mₑ": {"along c": 0.69, "along b": 1.0, "along a": 3.1}, "electron_density_of_states_mass_mₑ": 0.72, "effective_density_of_conduction_states_at_300_K_per_cm3": 1.5e+19, "conduction_bottom_at": "zone-boundary point k = (0, 0, 1)", "distance_to_the_next_conduction_band_of_its_spin_eV": 0.29, "distance_to_the_conduction_bottom_of_the_other_spin_eV": 3.21, "hole_mass_mₑ": 12, "hole_masses_by_direction_mₑ": {"along b": 6.6, "along a": 13, "along c": "over 50"}, "hole_density_of_states_mass_mₑ": 6.4, "effective_density_of_valence_states_at_300_K_per_cm3": 4.1e+20, "valence_top_at": "Γ", "distance_to_the_next_valence_band_of_its_spin_eV": 0.0, "distance_to_the_valence_top_of_the_other_spin_eV": 0.11}, "ground_state": {"method": "r²SCAN+U", "program": "dft", "energy_above_hull_meV_per_atom": 34, "magnetic_order": "ferrimagnetic"}, "notes_on_the_results": {"notes": ["Holes, whose edge lies at Γ: 6.62 mₑ along b, 12.8 along a and 57 along c, with a harmonic mean of 12.2. Their density-of-states mass, that of one band with both spins which would hold as many carriers as all their valleys do, is 6.39 mₑ. At the edge's own wavevector, the next band of its spin lies 0.11 eV lower. Among the states within 0.1 eV of the edge, that vertical distance falls to zero. The other spin's edge lies about 0.11 eV lower.", "The gap of these bands, 0.80 eV, is well under HSE06's, 2.01, but HSE06 can overstate the gaps of such compounds, so either may be the nearer.", "The remaining notes are on the crystal's structure and ground state.", "The crystal has moments on Ag, which has no U, and in our tests on such compounds the gap in r²SCAN+U was typically a third of HSE06's."], "on_the_method": {"known_error": "We have no test on magnets or on bands as narrow as its holes', whose masses depend strongly on the functional and the U, and whose real carriers often hop as small polarons."}}, "run_times": {"this_property": ["r²SCAN+U single point with band energies, 5 runs (16 atoms, 144 k-points, spin-polarised): from 31 s (bands at 48 k-points) to 77 s (bands at 275 k-points) on 16 vCPUs, summing to 4.3 min.", "BoltzTraP2, band interpolation and Boltzmann transport (16 atoms, 8 bands, 391 irreducible k-points): 7 s on 4 vCPUs (Intel Xeon).", "Together these used 69 vCPU-minutes."]}}